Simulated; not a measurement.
{"step": "chain-C6* → CCCC* + C2*", "abbreviations": {"chain-C6": "a chain of bare carbon atoms, C6"}, "face": "NiSi₂(111)", "about": "Part of a survey of atoms and small clusters of C, B, Si and P, some with N or O, which a precursor or co-reactant might leave in the thermal atomic layer deposition of NiSi2 on itself. The slab was cut from the crystal at rev-vdW-DF2's lattice (a = 5.437 Å), and is 10.9 Å thick, with its lowest 50% of atoms held and Si outermost. In rev-vdW-DF2 it had the lowest surface energy of 18 endings of 9 low-index faces that aren't polar, each in its smallest cell, at chemical potentials midway between those of the film's equilibria with its two neighbouring solids. In rev-vdW-DF2's tests of this slab with Cl, CO and an adatom, a finer k-mesh than the energies' moved an energy of adsorption by up to 0.02 eV (2.5%), a wider cell (where the site was the same) by 0.009 eV (1.1%), and more held layers by 0.01 eV (1.2%), where the percentages are of those energies' mean size.", "method": "Plane-wave PAW DFT in our DFT code. rev-vdW-DF2 made the structures and vibrations, from starts that learned potentials proposed, and r²SCAN+rVV10, optB88-vdW and RPBE are single points on those structures. optB88-vdW is close kin to rev-vdW-DF2, so their agreement shows little, and RPBE has no dispersion, so it binds large fragments too weakly. A star marks what is adsorbed. Each fragment is alone in its cell on a clean face, where a film that grows is crowded and rough. Energies are electronic, with no zero-point energy unless they say so. The slab is Ni36Si72, with its lowest 54 atoms held, in a cell of 1.15 nm² by 27.5 Å, with a dipole correction. Its k-mesh is 2×2 shifted for structures and 3×3 shifted for energies, which are extrapolated from a Gaussian smearing of 0.2 eV. Each energy had a search for lower electronic states. rev-vdW-DF2's also tested for a magnet, and the other methods have spin only where it found one. Wavenumbers are with the slab held still, so by the reduced mass the stretch of a bond to one of its atoms is too low, by up to about half where that atom is much the lighter. Reactants and products are each at their lowest found, and apart, from runs that aren't among those timed here. Atoms count as bonded within 1.22 times the sum of their covalent radii plus 0.1 Å, and hollows of different stacking aren't told apart.", "search": "The learned potential PET-MAD began 18 scans and 40 guesses with the bonds half made, and refined the lowest, which it also tried at 24 other places. Another learned potential climbed from 32 copies of the lowest tops. DFT tried 2 of the lowest paths, and a lower one may exist. Moves between sites and conformers are taken to be faster than the step. One calculator jumped between all these structures, which is the likely cause of any warning on its trajectory's energy.", "known_errors": ["Against 15 barriers of small molecules on Ru, Rh, Ir and NiAl, derived from measurements (three are those of functionals that match molecular beams, one of them RPBE), the mean absolute error was 0.41 eV (46% of the mean size) in rev-vdW-DF2, 0.50 (55%) in r²SCAN+rVV10, 0.35 (39%) in optB88-vdW and 0.16 (18%) in RPBE. On average rev-vdW-DF2 put the 7 from the gas 0.56 eV (77%) too low, the 5 splittings on the surface 0.29 eV (31%) too low and the 3 recombinations 0.28 eV (22%) too high. In rev-vdW-DF2, 29 differences between them of over 0.2 eV (0.87 on average) were 58% off, and 86% had the right sign. So rev-vdW-DF2 missed our pass mark (0.2 eV and 25%, with differences under 50% off and 85% right in sign). RPBE met it. Trends between faces are barely tested. No measured case had a halogen, a precursor or a large ligand, or was on Mo or a silicide.", "No measured case had B, Si, P, a bare cluster or a C–C scission, and the error in an energy of formation grows with each atom.", "A random 162 steps were searched again on PET-MAD alone, about three times as hard and from another seed. In rev-vdW-DF2 its top was over 0.1 eV lower (about 14% of a typical barrier) in 24, and that much higher in 11. Only 10 of the lower ones were converged saddles that lead to the products, and those were at most 0.5 eV lower.", "As a test of the program alone, VASP made r²SCAN+rVV10 single points on the same structures for 1099 steps of smaller fragments without spin. Its barriers differed from our DFT code's by a mean 0.004 eV (0.6% of their mean size), and by at most 0.03."], "outcome": "The top is a saddle that was converged on DFT's forces, with a negative curvature along its mode. DFT relaxations from its two sides gave the structures before and after it. Those could stop at 0.05 eV/Å, so either may be a shelf and no true minimum.", "top_above_the_reactants_eV": {"rev-vdW-DF2": 1.82, "r²SCAN+rVV10": 1.81, "optB88-vdW": 1.92, "RPBE": 1.79, "range": "0.13 eV, 7% of their mean size (0.11 eV without RPBE)"}, "reaction_energy_eV": {"rev-vdW-DF2": 1.18, "r²SCAN+rVV10": 1.03, "optB88-vdW": 1.29, "RPBE": 1.01, "range": "0.28 eV, 25% of their mean size (0.26 eV without RPBE)", "signs": "agree"}, "rates": {"about": "By transition-state theory, at kT/h over the highest in free energy of the top and the two sides, with no tunnelling, diffusion or count of equivalent paths. Where two fragments meet, a constant is per site, and is to be multiplied by both coverages. The adsorbate's atoms vibrate harmonically on a rigid slab, with imaginary modes and those under 50 cm⁻¹ raised to that, which understates the entropy of what is loosely bound.", "°C": [200, 300, 400], "forward": {"rev-vdW-DF2_zero_point_change_to_the_top_eV": -0.1, "rev-vdW-DF2_prefactor_over_the_top_at_300_°C_per_s": "4.2e+13", "log10_rate_constant_per_s": {"rev-vdW-DF2": [-4.8, -1.4, 0.9], "r²SCAN+rVV10": [-4.7, -1.4, 1.0], "optB88-vdW": [-5.9, -2.4, 0.1], "RPBE": [-4.5, -1.2, 1.1], "range": [1.4, 1.2, 1.0], "range_without_RPBE": [1.2, 1.0, 0.9]}}, "backward": {"rev-vdW-DF2_zero_point_change_to_the_top_eV": -0.02, "rev-vdW-DF2_prefactor_over_the_top_at_300_°C_per_s": "5.9e+12", "log10_rate_constant_per_s": {"rev-vdW-DF2": [6.2, 7.4, 8.2], "r²SCAN+rVV10": [4.7, 6.1, 7.1], "optB88-vdW": [6.2, 7.3, 8.2], "RPBE": [4.6, 6.0, 7.1], "range": [1.6, 1.4, 1.1], "range_without_RPBE": [1.5, 1.3, 1.1]}}}, "in_rev-vdW-DF2": {"apart": {"chain-C6*": "C to 1 Ni and 2 Si (×2); C to 1 Ni and 1 Si; C to 1 Si (×3)", "C2*": "C to 1 Ni and 1 Si (×2)", "CCCC*": "C to 1 Ni and 2 Si (×2); C to 1 Si; C to 1 Ni and 1 Si"}, "along_the_path": {"before": {"eV_against_the_top_on_the_structures_mesh": -1.03, "parting_C2–C3_Å": 1.5, "bonded": "C to 1 Ni and 1 Si (×4); C to 1 Si (×2)"}, "top": {"eV_against_the_top_on_the_structures_mesh": 0.0, "parting_C2–C3_Å": 2.34, "bonded": "C to 1 Ni and 1 Si (×4); C to 1 Si (×2)"}, "after": {"eV_against_the_top_on_the_structures_mesh": -0.18, "parting_C2–C3_Å": 3.11, "bonded": "C to 1 Ni and 1 Si (×5); C to 1 Si"}}, "at_the_top": {"bonds_to_the_slab_Å": {"C1–Si(s)": [1.84], "C1–Ni(s)": [2.06], "C2–Si(s)": [1.85], "C3–Si(s)": [1.85], "C3–Ni(s)": [2.05], "C4–Si(s)": [1.93], "C4–Ni(s)": [2.21], "C5–Si(s)": [1.89], "C6–Si(s)": [1.84], "C6–Ni(s)": [2.02]}, "own_bonds_Å": {"C1–C2": 1.29, "C3–C4": 1.38, "C4–C5": 1.47, "C5–C6": 1.37}, "bader_charge_e": -4.77, "bader_charges_e": {"C1": -0.84, "C2": -0.81, "C3": -0.87, "C4": -0.63, "C5": -0.65, "C6": -0.97}, "work_function_eV": {"clean": 4.74, "with_it": 4.89}, "d_band_centre_of_the_bonded_atoms_when_clean_eV": -2.67, "largest_move_of_a_slab_atom_Å": 1.25, "wavenumbers_cm-1": "297i 239 281 321 365 372 398 426 445 479 536 602 625 744 945 1302 1343 1655", "structure_Å": "C1 0.00 0.00 1.11; C2 -1.25 -0.32 1.18; C3 -1.70 -2.62 1.09; C4 -3.08 -2.67 1.19; C5 -3.99 -1.55 1.50; C6 -5.28 -1.56 1.04; Ni(s) -0.42 0.84 -0.73; Si(s) 1.55 -0.31 0.17; Si(s) -3.06 -0.01 0.93; Ni(s) -2.31 -2.41 -0.86; Si(s) -0.37 -3.48 0.14; Si(s) -4.15 -3.74 0.01; Ni(s) -6.01 -2.56 -0.55; Si(s) -6.12 -0.18 0.16"}}, "doubts": ["Some of these results are doubtful; see the notes after them."], "notes_on_the_results": {"doubts": ["chain-C6* moves an atom of the slab by 1.27 Å, so it doesn't simply lie on the face as that was cut.", "CCCC* moves an atom of the slab by 1.09 Å, so it doesn't simply lie on the face as that was cut.", "The top moves an atom of the slab by 1.25 Å, so it doesn't simply lie on the face as that was cut."]}, "run_times": ["a search for a fragment's poses with the learned potential PET-MAD (114 atoms): 655 s on 16 vCPUs (AMD EPYC).", "a search for a step's saddles with the learned potential PET-MAD (114 atoms): 885 s on 16 vCPUs (Intel Xeon).", "rev-vdW-DF2 search for a saddle and its ends in our DFT code, with the learned potential PET-MAD choosing the steps (114 atoms): 816 s on 16 vCPUs (AMD EPYC).", "rev-vdW-DF2 relaxation of a slab in our DFT code (108 atoms): 33 s on 16 vCPUs (AMD EPYC).", "rev-vdW-DF2 single point on a slab in our DFT code, with a search for lower electronic states, 3 runs (108 to 114 atoms): 26 to 425 s each on 16 vCPUs (AMD EPYC, Intel Xeon).", "r²SCAN+rVV10 single point on a slab in our DFT code, with a search for lower electronic states, 2 runs (108 to 114 atoms): 128 to 286 s each on 16 vCPUs (AMD EPYC, Intel Xeon).", "optB88-vdW single point on a slab in our DFT code, with a search for lower electronic states, 2 runs (108 to 114 atoms): 47 to 103 s each on 16 vCPUs (AMD EPYC, Intel Xeon).", "RPBE single point on a slab in our DFT code, with a search for lower electronic states, 2 runs (108 to 114 atoms): 45 to 65 s each on 16 vCPUs (AMD EPYC, Intel Xeon).", "searches for saddles and their ends with a learned potential, and not DFT (114 atoms): 21 s on one shared H100.", "rev-vdW-DF2 force constants of an adsorbate by finite differences in our DFT code (114 atoms): 871 s on 16 vCPUs (AMD EPYC)."]}